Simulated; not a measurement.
{"material": "amorphous SiO₂/largely crystalline HfO₂ with an oxide layer of 75% Y and 25% Ge", "family": "dipole layers between amorphous silica and largely crystalline hafnia", "design": {"dopant": "Y", "codopant": "Ge", "share": 25}, "added_cations_1e14_per_cm2": {"Ge": 1.81, "Y": 5.44}, "method": "Learned potentials made this structure. NEP89 quenched the two films, and PET-MAD relaxed them, and then, with every mass set to 25 u, melted the middle of the stack at 5000 K, held it at 3200 K for 4.5 ps, cooled it to 1400 K in 9 ps and then to 100 K, and relaxed it. r²SCAN at 500 eV (PAW, Γ point, dipole correction) then relaxed it for up to 12 steps, towards 0.12 eV/Å. Atoms tagged 0 stayed where the potentials put them, and those tagged 2 moved as one body. The undoped stacks' and crystalline oxides' values were calculated beforehand in the DFT code, with the same PAW files. A threshold shift is the vacuum step of a blank, which is the same stack with a layer of HfO₂, less this stack's.", "check_against_measurements": "This method missed its check: for six elements, differences between mean shifts were 0.32 V off, where 0.25 was allowed and predicting no change gives 0.44. That supports a large change's direction, and not its size. The other quantities are unchecked. No measured shift was compared for Ge. Measured with Y alone, in other stacks: −0.14 V for 0.1 nm of its oxide, and −0.22 V for 0.7 nm (Zheng et al., IEEE Transactions on Electron Devices, 2022).", "limits": "There is no silicon channel, gate metal or fixed charge, and the layer was put at the interface by hand. The potentials have no explicit long-range electrostatics. PET-MAD's energies favour large dipoles more than r²SCAN's do, so it probably exaggerates differences between layers. The slab's free faces can set its gap. The melt's height is fixed by an assumed volume for each oxide, which the added thickness mostly repeats.", "note": "This is one small glass. Its step scatters from glass to glass by 0.6 to 1.2 V, depending on the layer, so only the mean of many is a prediction. A state's shares are as the DFT code divides it among the atoms, and another division would give other shares.", "zero_of_the_shifts": "The blank only adds HfO₂ to HfO₂, which should shift nothing, yet its vacuum step lies 0.26 ± 0.05 V from that of the stack with no layer, for an unknown cause. So the zero of these shifts is unsure by about that much, and those from the blank were mostly more negative than the measured ones.", "threshold_shift_of_all_cells_V": {"mean": -0.322, "standard_error": 0.075, "cells": 128, "mean_from_the_stack_with_no_layer": -0.057}, "r2SCAN": {"vacuum_step_hafnia_less_silica_eV": 0.626, "slab_gap_eV": 1.261, "highest_filled_state_shares": {"O": 0.95, "Si": 0.0, "Hf": 0.05, "Ge": 0.0, "Y": 0.0}, "lowest_empty_state_shares": {"O": 0.55, "Si": 0.04, "Hf": 0.0, "Ge": 0.4, "Y": 0.01}, "threshold_shift_V": -2.015, "largest_force_left_eV_per_angstrom": 1.357, "dopants": {"Ge": {"effective_coordination_number": 3.44, "oxygen_bond_angstrom": 1.738, "share_of_its_oxygens_on_Si": 0.71, "share_of_its_oxygens_on_Hf": 0.29}, "Y": {"effective_coordination_number": 4.58, "oxygen_bond_angstrom": 2.238, "share_of_its_oxygens_on_Si": 0.46, "share_of_its_oxygens_on_Hf": 0.58}}, "Si_O_Si_bridges": 39, "oxygens_on_one_Si": 18, "O_O_bonds": 0}, "structure_from_the_learned_potentials": {"cell_angstrom": [10.5, 10.5, 29.0], "elements": "O O O Si O O Si Si O O O O O O Si O O Si Si O O O Si O O Si Si Si Si O O O Si Si O O O O O O O O O Si O Si O O O O O O Si Si Si O Si O Si O Si O O Si O Si Si O O O O O O O Hf O O O Hf O O O Hf O O O O Hf Hf Hf O Hf Hf Hf O Hf Hf O Hf O Hf Hf O O O Hf Hf O O O O O Hf O O O Hf O O O Hf Hf O Hf O Hf Hf O O O O O O O O O Hf O O O O O O O Ge Y Y O Y Y O O O O O Y O Y O O O O Ge O O", "tags": "001010111011001110000110000011110101011110001100110011000111111100001100212122211211121222112121112111212212211112122212222121111112221122221212111111111111111111111", "positions_angstrom": [[1.993, 1.491, 8.765], [4.124, 2.274, 7.368], [2.615, 7.567, 12.051], [9.264, 4.665, 5.843], [8.725, 9.143, 10.088], [5.684, 2.677, 5.336], [4.886, 8.874, 9.081], [2.481, 3.185, 10.89], [8.073, 1.142, 10.052], [8.797, 4.752, 7.398], [7.318, 6.944, 10.296], [0.503, 5.681, 9.491], [2.145, 7.383, 7.828], [10.11, 0.345, 8.52], [6.031, 6.101, 9.724], [9.103, 3.42, 15.131], [3.405, 3.607, 9.617], [0.971, 0.713, 7.757], [4.201, 2.12, 5.762], [4.209, 0.537, 5.4], [8.827, 8.846, 5.853], [3.125, 1.922, 11.519], [8.655, 10.448, 9.122], [0.707, 1.694, 6.474], [6.186, 9.282, 5.832], [2.077, 8.446, 6.595], [9.853, 7.606, 6.163], [4.667, 9.713, 6.221], [5.931, 1.663, 13.7], [6.114, 9.323, 10.03], [6.623, 4.796, 8.87], [10.168, 4.599, 11.881], [0.854, 7.152, 8.792], [8.252, 3.688, 16.514], [7.365, 2.613, 7.467], [2.316, 4.278, 12.181], [4.688, 10.034, 7.809], [3.519, 8.972, 9.935], [5.076, 0.26, 13.468], [1.03, 8.185, 10.006], [1.865, 10.004, 11.81], [10.065, 7.369, 7.789], [2.804, 2.816, 5.189], [7.881, 3.848, 8.385], [0.874, 2.428, 16.496], [2.102, 7.85, 13.577], [1.689, 9.894, 7.2], [1.978, 3.761, 7.466], [8.979, 4.679, 17.587], [5.172, 5.588, 10.987], [3.549, 8.567, 5.92], [7.71, 10.076, 7.856], [2.254, 8.756, 10.925], [10.337, 4.384, 10.24], [2.926, 2.761, 8.335], [8.186, 3.61, 5.17], [1.425, 3.113, 6.081], [5.216, 7.257, 8.782], [0.814, 4.085, 12.91], [2.775, 6.567, 14.415], [7.36, 8.507, 10.749], [0.791, 4.944, 14.242], [0.549, 7.877, 13.916], [1.874, 5.518, 15.308], [9.304, 6.249, 5.427], [7.235, 2.443, 5.845], [7.643, 9.903, 6.246], [7.726, 0.898, 5.554], [8.959, 3.759, 9.637], [0.947, 3.191, 10.319], [0.268, 4.088, 5.51], [0.856, 7.983, 5.612], [8.298, 4.98, 23.777], [9.518, 1.363, 20.097], [1.754, 3.228, 23.401], [4.437, 4.901, 20.213], [8.296, 1.481, 23.773], [0.283, 10.229, 22.016], [9.669, 8.478, 22.302], [4.925, 8.731, 16.073], [6.979, 4.468, 19.457], [0.281, 3.23, 22.014], [5.467, 8.562, 18.223], [7.026, 1.8, 19.744], [9.54, 5.133, 20.131], [3.006, 10.235, 21.818], [6.801, 8.634, 19.8], [1.755, 10.228, 23.403], [1.755, 6.727, 23.397], [7.006, 6.728, 23.405], [4.712, 3.19, 17.756], [5.438, 3.165, 19.579], [4.421, 8.48, 22.3], [3.166, 10.497, 19.721], [3.049, 8.48, 23.769], [7.926, 10.342, 19.62], [0.264, 8.613, 18.758], [9.384, 8.639, 20.186], [7.002, 3.228, 23.402], [7.978, 9.01, 15.421], [8.604, 3.267, 19.535], [0.327, 5.322, 18.359], [0.606, 1.479, 23.829], [6.618, 6.996, 17.663], [3.049, 4.978, 23.768], [9.669, 1.478, 22.302], [0.335, 1.395, 18.392], [5.858, 8.482, 23.83], [5.531, 3.227, 22.012], [3.961, 10.044, 17.982], [6.779, 10.227, 17.857], [0.109, 3.267, 18.905], [7.942, 0.33, 16.312], [3.008, 6.73, 21.814], [3.131, 1.088, 15.652], [5.534, 6.73, 22.015], [4.416, 1.478, 22.302], [0.608, 4.981, 23.827], [2.259, 4.781, 18.484], [8.257, 10.229, 21.818], [7.004, 10.229, 23.402], [9.667, 4.979, 22.302], [8.299, 8.478, 23.775], [3.001, 2.715, 16.899], [0.608, 8.476, 23.828], [3.17, 6.303, 19.497], [3.131, 9.647, 16.201], [4.38, 1.486, 20.238], [1.254, 9.041, 16.85], [2.352, 1.641, 18.462], [9.588, 7.235, 17.856], [8.256, 6.729, 21.819], [0.283, 6.728, 22.008], [5.857, 4.978, 23.826], [9.415, 10.262, 18.0], [1.255, 6.991, 19.373], [4.42, 4.978, 22.298], [5.855, 1.478, 23.828], [3.002, 3.224, 21.815], [3.048, 1.48, 23.778], [5.588, 6.465, 14.259], [8.253, 3.232, 21.818], [4.047, 8.539, 20.056], [5.535, 10.23, 22.009], [10.36, 2.213, 15.064], [6.122, 8.678, 14.16], [7.921, 6.669, 19.417], [6.988, 1.876, 12.466], [2.933, 0.752, 13.213], [10.008, 8.076, 15.731], [3.027, 4.458, 15.745], [2.852, 9.152, 14.224], [6.753, 1.278, 15.079], [7.286, 8.759, 12.321], [8.41, 2.262, 17.407], [4.598, 5.048, 12.941], [6.825, 4.248, 16.148], [5.37, 5.762, 16.365], [0.75, 2.51, 13.508], [9.76, 0.608, 15.254], [4.97, 2.977, 13.719], [4.047, 6.95, 17.893], [8.407, 1.0, 11.853], [1.199, 10.26, 19.489], [0.914, 6.12, 16.44]]}, "structure_after_r2SCAN": {"cell_angstrom": [10.5, 10.5, 29.0], "elements": "O O O Si O O Si Si O O O O O O Si O O Si Si O O O Si O O Si Si Si Si O O O Si Si O O O O O O O O O Si O Si O O O O O O Si Si Si O Si O Si O Si O O Si O Si Si O O O O O O O Hf O O O Hf O O O Hf O O O O Hf Hf Hf O Hf Hf Hf O Hf Hf O Hf O Hf Hf O O O Hf Hf O O O O O Hf O O O Hf O O O Hf Hf O Hf O Hf Hf O O O O O O O O O Hf O O O O O O O Ge Y Y O Y Y O O O O O Y O Y O O O O Ge O O", "tags": "001010111011001110000110000011110101011110001100110011000111111100001100212122211211121222112121112111212212211112122212222121111112221122221212111111111111111111111", "positions_angstrom": [[1.993, 1.491, 8.765], [4.124, 2.274, 7.368], [2.581, 7.706, 12.077], [9.264, 4.665, 5.843], [8.745, 9.016, 9.967], [5.684, 2.677, 5.336], [4.826, 8.893, 9.068], [2.509, 3.301, 10.904], [8.134, 1.004, 10.138], [8.797, 4.752, 7.398], [7.189, 7.011, 10.546], [0.509, 5.662, 9.402], [2.145, 7.383, 7.828], [10.11, 0.345, 8.52], [5.969, 6.093, 9.834], [8.968, 3.852, 14.934], [3.427, 3.626, 9.594], [0.971, 0.713, 7.757], [4.201, 2.12, 5.762], [4.209, 0.537, 5.4], [8.827, 8.846, 5.853], [3.125, 2.051, 11.579], [8.713, 10.358, 9.066], [0.707, 1.694, 6.474], [6.186, 9.282, 5.832], [2.077, 8.446, 6.595], [9.853, 7.606, 6.163], [4.667, 9.713, 6.221], [5.673, 1.844, 13.741], [6.104, 9.426, 9.967], [6.681, 4.856, 8.967], [10.109, 4.732, 11.749], [0.854, 7.152, 8.792], [8.122, 4.124, 16.341], [7.365, 2.613, 7.467], [2.27, 4.459, 12.106], [4.688, 10.034, 7.809], [3.502, 9.018, 9.952], [4.928, 0.451, 13.33], [1.006, 8.199, 9.989], [1.721, 10.115, 11.689], [10.065, 7.369, 7.789], [2.804, 2.816, 5.189], [7.881, 3.848, 8.385], [0.691, 2.699, 16.331], [1.989, 8.03, 13.584], [1.689, 9.894, 7.2], [1.978, 3.761, 7.466], [8.795, 5.163, 17.383], [5.085, 5.619, 11.06], [3.549, 8.567, 5.92], [7.71, 10.076, 7.856], [2.196, 8.825, 10.92], [10.345, 4.378, 10.168], [2.926, 2.761, 8.335], [8.186, 3.61, 5.17], [1.425, 3.113, 6.081], [5.25, 7.29, 8.859], [0.749, 4.278, 12.81], [2.626, 6.749, 14.426], [7.339, 8.567, 10.61], [0.658, 5.215, 14.072], [0.425, 8.118, 13.803], [1.64, 5.725, 15.251], [9.304, 6.249, 5.427], [7.235, 2.443, 5.845], [7.643, 9.903, 6.246], [7.726, 0.898, 5.554], [8.988, 3.662, 9.58], [0.977, 3.224, 10.304], [0.268, 4.088, 5.51], [0.856, 7.983, 5.612], [8.022, 5.66, 23.672], [9.234, 1.975, 19.981], [1.478, 3.907, 23.296], [4.217, 5.641, 20.046], [8.02, 2.161, 23.668], [0.006, 10.908, 21.911], [9.393, 9.157, 22.197], [4.838, 9.326, 16.076], [6.706, 5.068, 19.207], [0.004, 3.909, 21.909], [5.207, 9.194, 18.226], [6.752, 2.453, 19.611], [9.23, 5.758, 20.019], [2.729, 10.915, 21.713], [6.508, 9.287, 19.787], [1.479, 10.908, 23.298], [1.479, 7.407, 23.292], [6.729, 7.408, 23.3], [4.439, 3.8, 17.621], [5.127, 3.82, 19.511], [4.145, 9.16, 22.195], [2.879, 11.135, 19.642], [2.773, 9.16, 23.664], [7.654, 10.98, 19.582], [-0.059, 9.201, 18.631], [9.07, 9.29, 20.058], [6.726, 3.907, 23.297], [7.802, 9.342, 15.34], [8.324, 3.892, 19.483], [0.067, 5.894, 18.33], [0.33, 2.159, 23.724], [6.186, 7.489, 17.764], [2.773, 5.657, 23.663], [9.392, 2.158, 22.197], [0.046, 2.003, 18.301], [5.582, 9.162, 23.725], [5.255, 3.907, 21.907], [3.67, 10.702, 17.858], [6.546, 10.776, 17.782], [-0.152, 3.868, 18.812], [7.801, 0.684, 16.257], [2.731, 7.41, 21.709], [2.88, 1.232, 15.496], [5.257, 7.41, 21.91], [4.14, 2.157, 22.197], [0.332, 5.661, 23.722], [2.005, 5.521, 18.497], [7.98, 10.908, 21.714], [6.728, 10.908, 23.297], [9.391, 5.658, 22.197], [8.023, 9.158, 23.67], [2.87, 2.864, 16.731], [0.332, 9.155, 23.723], [2.857, 7.058, 19.427], [2.878, 9.79, 16.273], [4.104, 2.132, 20.11], [0.913, 9.353, 16.685], [2.071, 2.292, 18.41], [9.299, 7.727, 17.773], [7.979, 7.408, 21.714], [0.007, 7.408, 21.903], [5.581, 5.658, 23.722], [9.179, 10.83, 17.874], [0.938, 7.652, 19.339], [4.144, 5.658, 22.193], [5.579, 2.158, 23.723], [2.726, 3.904, 21.71], [2.772, 2.16, 23.672], [5.368, 6.78, 14.397], [7.977, 3.912, 21.713], [3.781, 9.208, 19.95], [5.259, 10.909, 21.904], [10.135, 2.548, 14.928], [5.86, 8.921, 14.358], [7.636, 7.316, 19.437], [6.94, 1.921, 12.509], [2.66, 0.848, 13.207], [9.777, 8.247, 15.632], [2.74, 4.607, 15.643], [2.786, 9.3, 14.221], [6.444, 1.578, 15.117], [7.298, 9.361, 12.09], [8.324, 2.678, 17.17], [4.426, 5.339, 13.113], [6.667, 4.645, 15.977], [5.164, 5.969, 16.649], [0.655, 2.73, 13.41], [9.429, 0.999, 14.917], [4.892, 3.232, 13.597], [3.52, 7.837, 17.675], [7.443, 0.557, 11.663], [0.943, 10.825, 19.292], [0.644, 6.399, 16.3]]}, "run_times": ["melt and quench of 2 cells with the learned potential PET-MAD, 64 runs (165 atoms): 2,286 to 6,324 s each on 4 vCPUs (AMD EPYC, Intel Xeon).", "r²SCAN relaxation, 128 runs (165 atoms): 93 to 1,275 s each on 16 vCPUs (AMD EPYC, Intel Xeon).", "HSE06 single point, 4 runs (165 atoms): 415 to 929 s each on 16 vCPUs (AMD EPYC, Intel Xeon)."]}